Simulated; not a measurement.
{"formula": "In7Ga5", "space_group": "Pmm2", "property": "orbital make-up of the electronic states", "method": {"name": "r²SCAN, with Löwdin's projections of the states", "program": "our DFT code", "known_error": "In our tests on 61 crystals, our DFT code and VASP agreed within 0.05 eV on a centre and 1 point on a share nine times in ten, but another choice of orbitals often changes a share by 10 to 60% of itself, and typically moves a centre by 0.1 eV, or by 0.3 for an early metal's d and 0.7 for a metal's p."}, "notes": ["Our DFT code projects the states on free atoms' orbitals, made orthogonal by Löwdin's method, and our own script averages over energy, so counts and shares are approximate.", "A shell's centre is the mean energy of the middle 80% of its filled states, over all its element's atoms, and its marks are the means around their 10% and 90% points. Its count includes its share of the bonds, so a formally empty shell has one too.", "Energies are from the Fermi level, and states are counted down to −17 eV. A shell may have gaps between its marks, so its centre is a mean and needn't be a level. Weight in a distant band can pull a mark far out, and the centre too.", "Densities of states are of both spins, and are converged to about 5%, except beside narrow peaks and in dips. Those at the Fermi level are averaged over about 0.1 eV, so beside a steep edge they take in its tail.", "The rest of the states lies in shells that aren't named, such as most elements' outer s, or in no orbital, as between the atoms.", "These states are calculated without spin–orbit coupling, which would split In 5p."], "values": {"filled_shells": {"In 5s": {"electrons_per_atom": 1.2, "centre_eV": -4.55, "lower_mark_eV": -8.8, "upper_mark_eV": -1.0}, "In 5p": {"electrons_per_atom": 1.7, "centre_eV": -3.95, "lower_mark_eV": -8.5, "upper_mark_eV": -0.6}, "Ga 4s": {"electrons_per_atom": 1.3, "centre_eV": -5.09, "lower_mark_eV": -9.3, "upper_mark_eV": -1.2}, "Ga 4p": {"electrons_per_atom": 1.8, "centre_eV": -3.86, "lower_mark_eV": -8.5, "upper_mark_eV": -0.6}}, "states_at_the_fermi_level_per_eV_per_atom": 0.42, "mean_states_per_eV_per_atom_in_ranges_from_the_fermi_level": {"−1.5 to 0 eV": 0.4, "−0.3 to 0 eV": 0.38, "0 to 0.3 eV": 0.45, "0 to 1.5 eV": 0.44}, "shares_at_the_fermi_level_percent": {"In 5p": 38, "Ga 4p": 30, "In 5s": 18, "Ga 4s": 12, "the rest": 3}, "states_at_the_fermi_level_per_eV_per_atom_of_its_element": {"In 5s": 0.13, "In 5p": 0.27, "Ga 4s": 0.12, "Ga 4p": 0.3}}, "structure": {"cell": {"a": 3.284, "b": 9.692, "c": 8.629}, "sites": [["In", "1a", 0, 0, 0], ["In", "1a", 0, 0, 0.4147], ["In", "1d", 0.5, 0.5, 0.1839], ["In", "2g", 0, 0.3391, 0.4689], ["In", "2h", 0.5, 0.1637, 0.7174], ["Ga", "1d", 0.5, 0.5, 0.7472], ["Ga", "2g", 0, 0.3317, 0.9507], ["Ga", "2h", 0.5, 0.1966, 0.198]], "relaxed_in": "r²SCAN", "starting_structure": "a calculated one from the Alexandria database"}, "ground_state": {"method": "r²SCAN", "program": "our DFT code", "energy_above_hull_meV_per_atom": 96, "magnetic_order": "none"}, "notes_on_the_results": {"notes": ["Within 1.5 eV of the Fermi level the density of states, per eV and atom and averaged over about 0.1 eV, is highest (0.48) at +1.20 eV. Within 1.5 eV of the Fermi level it is lowest (0.37) at −0.20 eV."]}, "run_times": {"this_property": ["Our DFT code, r²SCAN single point with density of states (12 atoms, 176 k-points, 1,120-point k-mesh for the density of states): 69 s on 16 vCPUs (AMD EPYC)."]}}